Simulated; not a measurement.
{"formula": "Ba6PdSb2", "space_group": "P-62m", "property": "relaxed structure and formation energy", "method": {"name": "r²SCAN+rVV10", "program": "dft", "known_error": "On compounds with a large volume per atom in our tests, it missed measured formation enthalpies by 0.06 eV per atom and volumes by 1.7% on average. Its competing phases and elements may have used any of our builds. Put on one zero, their energies agreed within 0.13 meV per atom in nine of ten, but about one magnetic run in fifty ended in another state."}, "notes": ["A learned potential took the relaxation's first steps, and DFT finished it. No distortion of lower symmetry was looked for, except any that an order of spins or orbitals brings, so the crystal may be unstable against one.", "The values with spin–orbit coupling rest on a further run, with no atom moved and the spins started along c. All the others leave it out.", "The hull is built from a list of measured and predicted phases of these elements, in the same method. Most of those were relaxed by a learned potential and then loosely by DFT, which in a few left the potential's cell as it was.", "In our tests the cohesive energies of 22 transition metals missed by 0.4 eV per atom on average, and a compound carries its elements' errors in proportion.", "The states at the Fermi level are averaged over about 0.1 eV.", "A label such as Ba1 counts that element's sites, in the structure's order.", "The formation energy is relative to bcc Ba, fcc Pd (ferromagnetic in r²SCAN+rVV10, unlike the real metal; the moments lower that metal by about 10 meV per Pd atom) and rhombohedral Sb.", "Our list of phases has no other structure of this formula, so none was compared."], "caution": "Some of these results are doubtful; see the notes after them.", "values": {"formation_energy_eV_per_atom": -0.81, "energy_above_hull_meV_per_atom": 79, "cohesive_energy_eV_per_atom": 3.41, "band_gap_eV": 0.0, "states_at_fermi_level_per_eV_per_atom": 0.86, "unenhanced_sommerfeld_coefficient_mJ_per_K2_per_mol_of_atoms": 2.03, "density_g_per_cm3": 5.45, "volume_Å3_per_atom": 39.71, "magnetic_order": "ferromagnetic", "kind_of_order_is_decided_in_this_method": false, "net_moment_μB_per_formula_unit": 0.28, "formation_energy_with_spin_orbit_eV_per_atom": -0.811, "band_gap_with_spin_orbit_eV": 0.0, "dimensions_of_bonding": 3, "is_polar": false, "nearest_neighbours_Å": {"Ba–Pd": 3.34, "Ba–Sb": 3.51}, "neighbours": {"Ba1": "4 Sb at 3.68 Å, 1 Pd at 3.87 Å and 6 Ba (2 at 3.90 and 4 at 4.18 Å)", "Ba2": "2 Pd at 3.34 Å, 2 Sb at 3.51 Å and 8 Ba (2 at 3.87, 2 at 3.90 and 4 at 4.18 Å)", "Pd": "9 Ba (6 at 3.34 and 3 at 3.87 Å)", "Sb": "9 Ba (3 at 3.51 and 6 at 3.68 Å) [tricapped trigonal prism]"}, "lowest_mixture_of_other_formulas": [{"formula": "Ba5Sb3", "space_group": "P6_3/mcm", "share_of_atoms": 0.593, "formation_energy_eV_per_atom": -1.262, "structure_is_from": "the Materials Project"}, {"formula": "Ba10Pd3", "space_group": "C2", "share_of_atoms": 0.241, "formation_energy_eV_per_atom": -0.3, "structure_is_from": "our own calculations"}, {"formula": "Ba2Pd", "space_group": "R3m", "share_of_atoms": 0.167, "formation_energy_eV_per_atom": -0.415, "structure_is_from": "OQMD"}], "energy_above_that_mixture_meV_per_atom": 79}, "structure": {"cell": {"a": 9.108, "c": 4.974}, "sites": [["Ba", "3f", 0.4249, 0, 0], ["Ba", "3g", 0.7546, 0, 0.5], ["Pd", "1a", 0, 0, 0], ["Sb", "2d", "1/3", "2/3", 0.5]], "relaxed_in": "r²SCAN+rVV10", "before_relaxation": {"source": "a calculated one from the Alexandria database", "space_group": "P-62m", "cell": {"a": 9.269, "c": 5.046}, "sites": [["Ba", "3f", 0.4166, 0, 0], ["Ba", "3g", 0.7497, 0, 0.5], ["Pd", "1a", 0, 0, 0], ["Sb", "2d", "1/3", "2/3", 0.5]]}}, "notes_on_the_results": {"notes": ["The magnetic order is undecided, since the lowest states are too close to rank with confidence. DFT often gives a metal weak moments that the real one lacks, so this one's may not be real.", "Its states at the Fermi level have no value with spin–orbit coupling, since the ground state and the further runs with it and without it don't all have the same net moment, which may or may not be the coupling's doing."]}, "run_times": {"relaxation_and_ground_state": ["The learned potential PET-MAD, first guess at the structure, which DFT may not use (9 atoms): 11 s on 4 vCPUs (Intel Xeon).", "r²SCAN+rVV10 single point, 6 runs (9 atoms): from 21 s to 85 s (both of those: 112 k-points, spin-polarised, light settings) on 4 vCPUs (Intel Xeon), summing to 4.4 min.", "r²SCAN+rVV10 single point, 4 runs (spin-polarised, light settings): from 23 s (9 atoms, 112 k-points) to 2.1 min (18 atoms, 4×4×4 k-mesh) on 16 vCPUs (Intel Xeon), summing to 4.3 min.", "r²SCAN+rVV10 relaxation, 3 runs (9 atoms): from 10 s (360 k-points, 3 steps) to 66 s (360 k-points, spin-polarised, 3 steps) on 16 vCPUs, summing to 2.0 min.", "r²SCAN+rVV10 single point with band energies (9 atoms, 360 k-points, bands at 88 k-points, spin-polarised): 77 s on 16 vCPUs (Intel Xeon).", "r²SCAN+rVV10 single point with density of states (9 atoms, 96 k-points, 768-point k-mesh for the density of states, spin-polarised): 25 s on 16 vCPUs (AMD EPYC).", "r²SCAN+rVV10+SOC single point with density of states (9 atoms, 96 k-points, 768-point k-mesh for the density of states): 1.9 min on 16 vCPUs (Intel Xeon).", "Together these used 3.0 vCPU-hours."]}}